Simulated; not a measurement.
{"formula": "La5ZnGa2", "space_group": "I4/mcm", "property": "magnetic ground state among collinear orders", "method": {"name": "r²SCAN", "program": "dft", "known_error": "On metals with no moment on V to Ni or in an f shell in our tests, it told rightly whether a magnet has a net moment or is an antiferromagnet in 4 of 7, gave moments to 7 of 18 that have no magnetic order, and made weak magnets' moments several times too large. Its competing phases and elements may have used any of our builds. Put on one zero, their energies agreed within 0.13 meV per atom in nine of ten, but about one magnetic run in fifty ended in another state."}, "notes": ["The moments are spins alone, and a site's is that within a sphere whose radius is about 0.4 of its atom's shortest bond.", "A label such as La2 counts that element's sites, in the structure's order.", "The polarisation is averaged over about 0.1 eV."], "caution": "Some of these results are doubtful; see the notes after them.", "values": {"magnetic_order": "ferromagnetic", "kind_of_order_is_decided_in_this_method": false, "net_moment_μB_per_formula_unit": 1.08, "magnetisation_T": 0.053, "site_moments_μB": {"La2": 0.11, "Zn": -0.07}, "spin_polarisation_at_fermi_level_percent": 5, "list_of_orders": [{"order": "parallel spins", "energy_meV_per_magnetic_atom": 0}, {"order": "no moments", "energy_meV_per_magnetic_atom": 11.1}]}, "structure": {"cell": {"a": 7.974, "c": 15.076}, "sites": [["La", "4c", 0, 0, 0], ["La", "16l", 0.1765, 0.6765, 0.1502], ["Zn", "4a", 0, 0, 0.25], ["Ga", "8h", 0.3863, 0.8863, 0]], "relaxed_in": "r²SCAN", "starting_structure": "a calculated one from the Alexandria database"}, "ground_state": {"method": "r²SCAN", "program": "dft", "energy_above_hull_meV_per_atom": 41}, "notes_on_the_results": {"notes": ["A second start reached a lower form with another magnetic state, so the kind of order isn't decided.", "By their coarse meshes of k-points, the list's energies can be several meV off.", "Started from a learned potential's guess instead, DFT relaxes the crystal into another form, with space group I4/mcm and 29.32 Å³ per atom, which is 22 meV per atom lower, and which the energy above the hull doesn't count. That form has no moments.", "DFT often gives a metal weak moments that the real one lacks, so this one's may not be real.", "This is the lowest state found from seven collinear starts. The list's distances and energies, per magnetic atom, are from rougher runs with fewer k-points, on the structure relaxed from parallel spins. With the two compared states relaxed and with the full k-points, the best other state lies 9.4 meV per magnetic atom higher. The atoms that count as magnetic here are 4/5 of the La and all of the Zn."]}}